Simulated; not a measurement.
{"formula": "SrNiIrCu", "space_group": "R3m", "property": "Bader charges", "method": {"name": "r²SCAN, with Bader's analysis of the density", "program": "our DFT code", "known_error": "In our tests on over 100 crystals, our DFT code's and VASP's mean charges of an element differed by 0.01 e in the median, and by about 0.3 e at most, in perchlorates, where our DFT code's match a calculation with all the electrons."}, "notes": ["A Bader charge is not an oxidation state: in a salt it's usually smaller, and in an alloy it also counts how the atoms share the space.", "Our own script averages the atoms' charges, and gives any maximum of the density on a bond between two like atoms of a non-metal or metalloid to those atoms.", "Electrons between the atoms, as in an electride, count as an atom's unless the density has a maximum there.", "The values leave out spin–orbit coupling."], "structure": {"cell": {"a": 4.193, "c": 15.368}, "sites": [["Sr", "3a", 0, 0, 0], ["Ni", "3a", 0, 0, 0.1865], ["Ir", "3a", 0, 0, 0.5077], ["Cu", "3a", 0, 0, 0.811]], "relaxed_in": "r²SCAN", "starting_structure": "a calculated one from the Alexandria database"}, "values": {"mean_charges_e": {"Sr": 1.41, "Ni": -0.22, "Ir": -1.03, "Cu": -0.15}, "mean_basin_volumes_Å3": {"Sr": 19.7, "Ni": 15.7, "Ir": 27.0, "Cu": 15.7}}, "ground_state": {"method": "r²SCAN", "program": "our DFT code", "energy_above_hull_meV_per_atom": 42, "magnetic_order": "none"}, "run_times": {"this_property": ["Our DFT code, r²SCAN single point with Bader charges (4 atoms, 3,125 k-points): 36 s on 4 vCPUs (AMD EPYC)."]}}